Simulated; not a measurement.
{"film": "amorphous InGaZnO₄", "defect": "one H in an oxygen vacancy", "method": "Plane-wave PAW DFT in VASP 6.6.1, with the potentials In_d, Ga_d_GW, Zn, O and H, at 450 eV, in a periodic amorphous cell of about 72 metal atoms, made self-consistent at the one k-point (¼, ¼, ¼). Each run begins with a rough one in PBEsol, which in a charged cell gives a BRMIX warning, as it starts from neutral atoms. Every run is a single point at a structure that r²SCAN relaxed in our DFT code, in a cell that a learned potential had quenched. A defect's structure is a minimum from a search about one site. It needn't be the lowest there, nor its charge the stable one. The cell has one defect for about 100 O, and a uniform background cancels any charge. Its O are matched to the perfect film's by the least movement, which also names any vacant site, and a distance from the defect is from the nearest of that site and its H. r²SCAN and LAK are meta-GGAs, and HSE06 is a screened hybrid. A quadrupole coupling, as NMR sees it, is C_Q = eQV_zz/h, where V_zz is the largest principal value in size of the electric field gradient at the nucleus, with the atoms at rest and no spin. η is that tensor's asymmetry, from 0 to 1, and near 1 the sign of C_Q means little. Q is 2.85783 for ²H, −25.58 for ¹⁷O, 772 for ¹¹⁵In, 107 for ⁷¹Ga and 122 for ⁶⁷Zn, in mb (Pyykkö, Mol. Phys. 116, 1328, 2018), the last good to 8%. The cores are frozen, so their polarisation is left out. The atoms described are any H, any hydroxyl's O, the nearest metal to any H on metal and, where electrons are trapped, the nearby metal or pair of metals whose spheres gain most s electrons in r²SCAN. Beside an H, those must also match the metals that hold the electrons in our DFT code. If that leaves no O or no metal, the most changed one is added, which is that within 4 Å whose 1s level the defect moves most, up or down. In, Ga and Zn count as bonded to O within 2.65, 2.35 and 2.5 Å, and to H within 2.45, 2.2 and 2.25, and H to O within 1.3.", "film's_making": "The film is modelled by 8 cubic, periodic and stoichiometric cells of 168 atoms, with no surface and no hydrogen of their own. A learned potential cooled each from a melt, at 10 K/ps from 1,900 to 700 K, at no pressure. r²SCAN relaxed the cells to zero pressure, though a cube keeps a shear stress of about 1 GPa, and aged them: it put a vacancy (neutral, and +2) or a proton at each O, or a hydride beside each metal atom, relaxed, undid that and relaxed again, and kept any form that was over 0.04 eV lower with no O–O or metal–metal bond. A wider search can still find lower ones. A sputtered or ALD film isn't made so, and its structure may differ.", "known_errors": "Against PySCF's r²SCAN with all electrons in 11 small molecules, the gradients at In, Ga and Zn were on average 10 to 12% too small with the usual potentials, and 2 to 4% with semicore ones, which free the next s and p shells. With either they were about 4% too small at O, and 3% too large at H. In four cells of amorphous InGaZnO₄, semicore potentials raised In's by 10%, Ga's by 9% and Zn's by 4%. No value here is corrected for that. In five defects' cells with the usual potentials, a cutoff of 600 eV or four k-points moved an element's in r²SCAN by under 1% on average. No larger cell was tried, and no second code has repeated a film.", "lab_check": "Against seven measured couplings of Zn, Ga and O in crystalline oxides and hydroxides, r²SCAN's median miss was 20%, which misses our bar of 15%, LAK's 20% and HSE06's 18%. r²SCAN's were 20 to 26% too small at three Ga, 43% at the one Zn, and up to 17% too large at three O. With semicore potentials, which we tried afterwards, its median miss was 18%. We found none at In or H, or in a film.", "series": "Quadrupole couplings: single H atoms in oxygen vacancies in amorphous InGaZnO₄", "cell": {"name": "cell 5, site 92", "atoms_with_no_defect": "In24 Ga24 Zn24 O96", "side_Å": 12.84, "film's_density_g/cm³": 5.84}, "charge": "+1", "hydrogen_is": "H on metal", "metals_about_the_vacant_site_in_the_perfect_film": "In3Ga", "atoms_within_4_Å_of_the_defect_or_described_below,_by_their_numbers_in_this_cell,_xyz_in_Å": "the vacant site: -0.16 0.01 -0.11; H 167: 0.00 0.00 0.00; In 12: 0.10 1.38 1.40; In 4: -1.73 -1.22 0.77; Ga 32: 1.08 -1.11 -1.62; In 23: -1.39 1.26 -1.66; O 76: -0.16 -0.14 -2.63; O 152: -2.77 0.29 -0.42; O 105: -1.31 2.47 0.11; O 117: 2.44 0.14 -1.36; O 165: -1.77 0.56 2.14; O 77: 0.69 -2.66 -0.72; O 135: -0.10 -2.09 1.94; O 154: 2.04 2.23 0.62; O 142: 1.09 0.25 2.99; Ga 47: 2.27 1.99 -1.26; O 85: -2.35 -2.41 -0.93; O 146: 0.66 2.73 -1.92; Zn 58: -3.00 1.83 1.21; Zn 53: 1.45 -3.21 1.13; Ga 31: 0.11 -1.32 3.58", "nuclei": [{"nucleus": "²H of atom 167", "is": "an H on metal", "neighbours_(and_how_many_O_each_metal_has)": "In at 1.97 Å (5 O), In at 2.25 Å (5 O); nearest O at 2.64 and 2.79 Å", "C_Q_MHz": {"r²SCAN": 0.026, "LAK": 0.027, "HSE06": 0.027}, "η": {"r²SCAN": 0.48, "LAK": 0.5, "HSE06": 0.48}}, {"nucleus": "¹⁷O of atom 76", "is": "the most changed O within 4 Å", "neighbours_(and_how_many_O_each_metal_has)": "Ga at 1.87 Å (4 O), Ga at 1.87 Å (4 O), In at 2.11 Å (5 O)", "from_the_defect_Å": 2.53, "in_the_perfect_film": "Ga at 1.83 Å (4 O), Ga at 1.89 Å (4 O), In at 2.16 Å (6 O)", "moved_from_there_Å": 0.13, "in_the_perfect_film_in_r²SCAN": {"C_Q_MHz": 5.73, "η": 0.04}, "C_Q_MHz": {"r²SCAN": 6.33, "LAK": 5.97, "HSE06": 6.53}, "η": {"r²SCAN": 0.1, "LAK": 0.11, "HSE06": 0.1}}, {"nucleus": "¹¹⁵In of atom 12", "is": "the nearest metal to an H on metal", "neighbours": "O at 2.13, 2.17, 2.19, 2.20 and 2.26 Å; H at 1.97 Å; nearest metal Zn at 3.14 Å", "from_the_defect_Å": 1.97, "in_the_perfect_film": "O at 2.11, 2.11, 2.17, 2.20, 2.21 and 2.28 Å; nearest metal Zn at 3.13 Å", "moved_from_there_Å": 0.09, "in_the_perfect_film_in_r²SCAN": {"C_Q_MHz": -148, "η": 0.07}, "C_Q_MHz": {"r²SCAN": -111, "LAK": -111, "HSE06": -115}, "η": {"r²SCAN": 0.18, "LAK": 0.16, "HSE06": 0.18}}], "other_atoms_within_4_Å": {"columns": "the atom (and its neighbours), its distance from the defect in Å, C_Q in MHz in the perfect film in r²SCAN, the same here in r²SCAN, LAK and HSE06, and η here in r²SCAN", "rows": ["In 4 (5 O and 1 H, was 6 O) 2.18 99 -115 -114 -121 0.50", "Ga 32 (4 O) 2.24 -15.1 -23.4 -23.7 -24.4 0.86", "In 23 (5 O, was 6 O) 2.34 141 -149 -148 -156 0.58", "O 152 (In3Zn) 2.65 3.22 4.34 4.16 4.50 0.47", "O 105 (In3Zn) 2.73 1.90 1.20 1.07 1.28 0.89", "O 117 (Ga2Zn) 2.79 5.76 5.49 5.12 5.67 0.60", "O 165 (In2Zn2) 2.82 2.57 2.72 2.54 2.80 0.43", "O 77 (GaZn3) 2.84 -4.02 -4.18 -4.01 -4.32 0.74", "O 135 (InGaZn) 2.85 5.83 5.78 5.40 5.96 0.29", "O 154 (InGa2) 3.09 3.62 3.01 2.79 3.19 0.62", "O 142 (In2GaZn) 3.19 -2.03 -1.61 -1.50 -1.75 0.66", "Ga 47 (4 O) 3.27 -13.4 -13.4 -13.5 -14.0 0.93", "O 85 (InGaZn2) 3.37 -2.88 -2.96 -2.80 -3.13 0.73", "O 146 (In3Ga) 3.37 -2.15 -2.04 -1.93 -2.12 0.65", "Zn 58 (5 O) 3.63 20.8 -21.3 -21.7 -22.0 0.97", "Zn 53 (5 O) 3.70 -7.4 -8.6 -8.8 -8.9 0.71", "Ga 31 (4 O) 3.82 24.9 24.8 24.9 26.0 0.76"]}, "run_times": ["r²SCAN ground state, with core levels and field gradients, in VASP, 2 runs (168 atoms): 502 to 1,057 s each on 16 vCPUs (AMD EPYC).", "LAK ground state, with core levels and field gradients, in VASP (168 atoms): 1,342 s on 16 vCPUs (AMD EPYC).", "HSE06 ground state, with core levels and field gradients, in VASP (168 atoms): 3,180 s on 16 vCPUs (AMD EPYC)."]}